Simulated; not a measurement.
{"material": "amorphous SiO₂/largely crystalline HfO₂ with an oxide layer of 75% V and 25% La", "family": "dipole layers between amorphous silica and largely crystalline hafnia", "design": {"dopant": "La", "codopant": "V", "share": 75}, "added_cations_1e14_per_cm2": {"La": 1.81, "V": 5.44}, "method": "Learned potentials made this structure. NEP89 quenched the two films, and PET-MAD relaxed them, and then, with every mass set to 25 u, melted the middle of the stack at 5000 K, held it at 3200 K for 4.5 ps, cooled it to 1400 K in 9 ps and then to 100 K, and relaxed it. r²SCAN at 500 eV (PAW, Γ point, dipole correction) then relaxed it for up to 12 steps, towards 0.12 eV/Å. Atoms tagged 0 stayed where the potentials put them, and those tagged 2 moved as one body. The undoped stacks' and crystalline oxides' values were calculated beforehand in the DFT code, with the same PAW files. A threshold shift is the vacuum step of a blank, which is the same stack with a layer of HfO₂, less this stack's.", "check_against_measurements": "This method missed its check: for six elements, differences between mean shifts were 0.32 V off, where 0.25 was allowed and predicting no change gives 0.44. That supports a large change's direction, and not its size. The other quantities are unchecked. No measured shift was compared for V.", "limits": "There is no silicon channel, gate metal or fixed charge, and the layer was put at the interface by hand. The potentials have no explicit long-range electrostatics. PET-MAD's energies favour large dipoles more than r²SCAN's do, so it probably exaggerates differences between layers. The slab's free faces can set its gap. The melt's height is fixed by an assumed volume for each oxide, which the added thickness mostly repeats.", "note": "This is one small glass. Its step scatters from glass to glass by 0.6 to 1.2 V, depending on the layer, so only the mean of many is a prediction. A state's shares are as the DFT code divides it among the atoms, and another division would give other shares.", "zero_of_the_shifts": "The blank only adds HfO₂ to HfO₂, which should shift nothing, yet its vacuum step lies 0.26 ± 0.05 V from that of the stack with no layer, for an unknown cause. So the zero of these shifts is unsure by about that much, and those from the blank were mostly more negative than the measured ones.", "threshold_shift_of_all_cells_V": {"mean": -0.343, "standard_error": 0.073, "cells": 127, "mean_from_the_stack_with_no_layer": -0.077}, "r2SCAN": {"vacuum_step_hafnia_less_silica_eV": -0.343, "slab_gap_eV": 1.682, "highest_filled_state_shares": {"O": 0.96, "Si": 0.0, "Hf": 0.04, "V": 0.0, "La": 0.0}, "lowest_empty_state_shares": {"O": 0.26, "Si": 0.01, "Hf": 0.01, "V": 0.72, "La": 0.0}, "threshold_shift_V": -1.28, "largest_force_left_eV_per_angstrom": 0.113, "dopants": {"La": {"effective_coordination_number": 4.67, "oxygen_bond_angstrom": 2.424, "share_of_its_oxygens_on_Si": 0.36, "share_of_its_oxygens_on_Hf": 0.64}, "V": {"effective_coordination_number": 3.6, "oxygen_bond_angstrom": 1.711, "share_of_its_oxygens_on_Si": 0.27, "share_of_its_oxygens_on_Hf": 0.41}}, "Si_O_Si_bridges": 43, "oxygens_on_one_Si": 10, "O_O_bonds": 0}, "structure_from_the_learned_potentials": {"cell_angstrom": [10.5, 10.5, 30.0], "elements": "O Si O Si O O O Si Si Si Si O O O O O O O Si O O O O O O O O Si Si O O O Si Si Si Si O O O O O Si O Si Si O O Si O O O Si Si Si O O Si O O O O O O O O O O Si Si O O Si O O O O Hf O Hf O Hf O O O O O O O Hf O O O O Hf O Hf Hf Hf Hf Hf O O O O O O O O Hf Hf O O O O O O O O Hf Hf O O Hf O Hf O O Hf O Hf O Hf O O Hf O Hf O Hf Hf O Hf O O O O O O O V V O O La O V V O O O O O O O V La O V O O", "tags": "11100011011101111000110011011101001011001111000111100000000100000100000112211211111112122112122122112222121111211122211212222222211211212212112211111111111111111111111111", "positions_angstrom": [[0.342, 4.458, 11.993], [7.885, 5.789, 16.81], [5.999, 2.731, 9.567], [8.991, 2.382, 6.477], [5.299, 9.043, 7.376], [9.316, 6.219, 5.391], [8.669, 9.66, 13.482], [9.404, 1.81, 11.083], [4.609, 7.704, 7.959], [8.316, 5.684, 13.985], [4.789, 3.207, 10.551], [2.0, 10.442, 10.514], [9.418, 9.768, 7.738], [9.399, 4.486, 14.178], [7.13, 5.73, 10.093], [9.214, 7.066, 13.943], [4.264, 4.694, 10.0], [3.86, 3.095, 8.264], [1.38, 1.75, 6.836], [6.755, 5.609, 5.383], [2.83, 4.25, 12.892], [4.427, 7.866, 9.577], [10.026, 8.776, 5.39], [5.055, 3.831, 6.124], [4.797, 9.82, 11.566], [7.989, 1.517, 10.429], [8.08, 2.36, 7.83], [4.409, 8.252, 11.18], [0.29, 4.323, 10.357], [7.419, 5.565, 12.665], [10.437, 7.407, 7.588], [3.847, 9.352, 14.056], [5.292, 5.45, 6.057], [2.692, 6.386, 6.408], [2.772, 1.028, 9.56], [8.342, 5.941, 9.016], [5.566, 7.248, 11.761], [9.729, 5.423, 9.748], [0.071, 2.704, 6.749], [8.96, 0.892, 5.772], [1.749, 4.384, 9.678], [10.368, 3.494, 13.24], [10.214, 2.817, 10.106], [0.621, 9.722, 10.89], [9.948, 10.167, 6.24], [8.339, 5.241, 7.576], [8.464, 3.611, 5.558], [7.192, 1.756, 9.066], [10.063, 0.358, 11.183], [0.523, 8.729, 12.222], [7.36, 5.688, 15.265], [4.161, 2.634, 6.742], [5.199, 0.071, 7.891], [8.218, 5.172, 5.957], [0.951, 0.298, 6.237], [2.693, 2.35, 6.07], [10.4, 7.28, 5.958], [2.547, 5.174, 7.501], [3.906, 0.121, 8.869], [0.067, 8.684, 9.808], [8.208, 7.57, 8.857], [5.4, 6.366, 7.424], [3.919, 6.022, 5.373], [6.625, 0.3, 8.598], [1.715, 1.569, 8.399], [3.515, 2.112, 10.539], [4.995, 1.237, 6.765], [9.597, 8.398, 8.588], [3.162, 4.442, 8.829], [3.12, 7.67, 7.302], [1.366, 6.71, 5.556], [6.998, 6.584, 11.476], [5.684, 2.806, 20.901], [1.966, 9.657, 24.622], [1.967, 6.159, 24.627], [9.343, 2.422, 12.568], [9.812, 4.201, 20.433], [1.965, 2.657, 24.623], [6.926, 6.366, 19.541], [6.051, 1.144, 19.102], [4.075, 4.467, 20.44], [0.163, 6.042, 20.891], [3.161, 2.583, 20.556], [5.581, 6.494, 20.95], [8.326, 7.712, 19.792], [4.372, 4.409, 22.613], [4.232, 0.853, 16.093], [9.621, 4.415, 22.612], [3.117, 7.908, 24.198], [0.961, 0.763, 19.076], [2.945, 9.746, 20.511], [9.625, 7.907, 22.613], [6.098, 0.368, 13.72], [3.114, 0.908, 24.195], [6.892, 0.91, 22.81], [0.474, 7.732, 16.567], [0.531, 9.657, 23.093], [5.782, 6.159, 23.097], [3.994, 7.984, 20.557], [10.145, 7.863, 20.289], [9.618, 0.914, 22.61], [1.646, 4.409, 22.808], [9.658, 9.661, 24.561], [9.656, 2.662, 24.563], [3.117, 4.202, 18.563], [9.659, 6.159, 24.569], [1.641, 6.084, 16.62], [1.823, 2.362, 16.831], [4.512, 0.848, 20.475], [2.322, 1.023, 15.449], [6.896, 4.41, 22.807], [9.423, 6.403, 16.74], [8.595, 2.442, 19.942], [3.614, 1.635, 13.672], [4.368, 0.909, 22.613], [7.218, 6.159, 24.626], [4.408, 9.66, 24.571], [3.704, 8.15, 18.532], [2.344, 9.691, 18.518], [8.363, 0.91, 24.195], [0.735, 8.218, 18.551], [4.408, 6.156, 24.566], [8.368, 7.908, 24.197], [1.651, 7.908, 22.807], [3.114, 4.407, 24.197], [7.215, 2.661, 24.624], [6.898, 7.908, 22.809], [5.778, 2.66, 23.097], [7.217, 9.658, 24.623], [9.892, 0.896, 20.341], [9.278, 1.515, 16.753], [5.779, 9.658, 23.098], [7.93, 4.824, 20.147], [3.643, 0.861, 18.534], [0.529, 2.659, 23.094], [6.752, 6.671, 17.556], [8.366, 4.41, 24.196], [1.643, 0.908, 22.806], [6.848, 3.107, 19.128], [0.531, 6.16, 23.097], [0.134, 9.631, 21.026], [1.958, 2.553, 18.921], [4.373, 7.914, 22.616], [4.405, 2.658, 24.565], [5.46, 9.587, 20.97], [5.889, 2.687, 17.197], [5.551, 4.743, 19.021], [8.089, 4.334, 17.508], [6.823, 0.122, 16.832], [4.052, 3.467, 13.5], [5.438, 1.092, 17.325], [0.821, 2.849, 14.36], [0.456, 2.592, 20.985], [3.837, 5.554, 16.985], [8.846, 10.395, 18.88], [9.262, 8.39, 12.793], [8.637, 0.056, 17.177], [1.494, 7.862, 14.631], [4.37, 4.207, 14.996], [8.144, 7.788, 11.573], [3.085, 6.188, 20.586], [0.377, 3.865, 18.759], [9.476, 9.252, 16.442], [2.995, 8.042, 11.977], [4.651, 0.15, 13.177], [10.475, 3.906, 16.47], [1.564, 10.384, 13.793], [2.168, 8.841, 13.477], [5.242, 3.347, 12.104], [1.837, 9.866, 16.541]]}, "structure_after_r2SCAN": {"cell_angstrom": [10.5, 10.5, 30.0], "elements": "O Si O Si O O O Si Si Si Si O O O O O O O Si O O O O O O O O Si Si O O O Si Si Si Si O O O O O Si O Si Si O O Si O O O Si Si Si O O Si O O O O O O O O O O Si Si O O Si O O O O Hf O Hf O Hf O O O O O O O Hf O O O O Hf O Hf Hf Hf Hf Hf O O O O O O O O Hf Hf O O O O O O O O Hf Hf O O Hf O Hf O O Hf O Hf O Hf O O Hf O Hf O Hf Hf O Hf O O O O O O O V V O O La O V V O O O O O O O V La O V O O", "tags": "11100011011101111000110011011101001011001111000111100000000100000100000112211211111112122112122122112222121111211122211212222222211211212212112211111111111111111111111111", "positions_angstrom": [[0.404, 4.386, 11.932], [8.576, 5.575, 16.764], [5.985, 2.753, 9.457], [8.991, 2.382, 6.477], [5.299, 9.043, 7.376], [9.316, 6.219, 5.391], [8.855, 9.338, 13.743], [9.431, 1.739, 11.0], [4.609, 7.704, 7.959], [8.518, 5.498, 13.952], [4.824, 3.202, 10.507], [1.996, 10.484, 10.527], [9.418, 9.768, 7.738], [9.465, 4.218, 14.124], [7.175, 5.695, 10.124], [9.533, 6.775, 13.733], [4.264, 4.691, 10.001], [3.86, 3.095, 8.264], [1.38, 1.75, 6.836], [6.755, 5.609, 5.383], [3.107, 4.056, 13.098], [4.502, 7.793, 9.56], [10.026, 8.776, 5.39], [5.055, 3.831, 6.124], [4.99, 9.723, 11.44], [7.95, 1.591, 10.445], [8.08, 2.36, 7.83], [4.546, 8.166, 11.141], [0.289, 4.277, 10.309], [7.484, 5.474, 12.72], [10.437, 7.407, 7.588], [4.149, 9.188, 13.982], [5.292, 5.45, 6.057], [2.692, 6.386, 6.408], [2.782, 1.043, 9.558], [8.342, 5.941, 9.016], [5.65, 7.154, 11.782], [9.739, 5.399, 9.724], [0.071, 2.704, 6.749], [8.96, 0.892, 5.772], [1.749, 4.35, 9.644], [10.505, 3.372, 13.166], [10.22, 2.771, 10.03], [0.646, 9.689, 10.839], [9.948, 10.167, 6.24], [8.339, 5.241, 7.576], [8.464, 3.611, 5.558], [7.187, 1.762, 9.055], [9.958, 0.228, 10.953], [0.662, 8.804, 12.233], [7.75, 5.611, 15.343], [4.161, 2.634, 6.742], [5.199, 0.071, 7.891], [8.218, 5.172, 5.957], [0.951, 0.298, 6.237], [2.693, 2.35, 6.07], [10.4, 7.28, 5.958], [2.547, 5.174, 7.501], [3.906, 0.121, 8.869], [0.126, 8.584, 9.795], [8.208, 7.57, 8.857], [5.4, 6.366, 7.424], [3.919, 6.022, 5.373], [6.625, 0.3, 8.598], [1.715, 1.569, 8.399], [3.544, 2.116, 10.53], [4.995, 1.237, 6.765], [9.597, 8.398, 8.588], [3.162, 4.442, 8.829], [3.12, 7.67, 7.302], [1.366, 6.71, 5.556], [7.098, 6.511, 11.538], [6.592, 2.316, 20.878], [2.928, 9.174, 24.598], [2.929, 5.676, 24.602], [9.549, 2.229, 12.51], [10.725, 3.728, 20.417], [2.926, 2.174, 24.598], [7.856, 5.844, 19.539], [6.925, 0.657, 19.08], [4.974, 3.937, 20.417], [1.116, 5.542, 20.873], [4.055, 2.068, 20.446], [6.549, 6.036, 20.946], [9.248, 7.183, 19.837], [5.333, 3.926, 22.588], [5.109, 0.35, 16.039], [10.582, 3.932, 22.587], [4.078, 7.425, 24.174], [1.857, 0.308, 19.039], [3.86, 9.232, 20.53], [10.586, 7.424, 22.589], [6.514, 0.055, 13.537], [4.075, 0.424, 24.171], [7.853, 0.427, 22.785], [1.242, 7.384, 16.589], [1.492, 9.174, 23.069], [6.743, 5.676, 23.073], [4.952, 7.484, 20.556], [11.041, 7.369, 20.356], [10.579, 0.431, 22.586], [2.608, 3.926, 22.784], [10.619, 9.178, 24.537], [10.617, 2.178, 24.538], [3.966, 3.774, 18.532], [10.62, 5.676, 24.544], [2.503, 5.888, 16.574], [2.567, 1.836, 16.739], [5.406, 0.354, 20.441], [3.173, 0.39, 15.566], [7.857, 3.927, 22.782], [10.126, 6.1, 16.561], [9.504, 1.948, 19.902], [4.089, 1.401, 13.715], [5.329, 0.426, 22.588], [8.18, 5.676, 24.601], [5.37, 9.177, 24.546], [4.555, 7.623, 18.53], [3.176, 9.174, 18.605], [9.324, 0.426, 24.17], [1.552, 7.769, 18.595], [5.37, 5.673, 24.542], [9.329, 7.425, 24.172], [2.612, 7.425, 22.782], [4.075, 3.924, 24.172], [8.176, 2.178, 24.599], [7.86, 7.424, 22.784], [6.739, 2.177, 23.072], [8.178, 9.174, 24.599], [10.805, 0.42, 20.327], [9.93, 1.198, 16.847], [6.74, 9.175, 23.073], [8.843, 4.277, 20.123], [4.55, 0.292, 18.465], [1.49, 2.176, 23.069], [7.547, 6.445, 17.662], [9.327, 3.926, 24.172], [2.604, 0.425, 22.782], [7.738, 2.613, 19.118], [1.492, 5.677, 23.072], [1.083, 9.164, 21.003], [2.789, 2.154, 18.815], [5.335, 7.431, 22.591], [5.366, 2.175, 24.541], [6.39, 9.112, 20.935], [6.803, 2.16, 17.161], [6.444, 4.245, 19.024], [8.788, 4.098, 17.428], [7.637, -0.43, 16.827], [4.414, 3.287, 13.536], [6.285, 0.59, 17.311], [1.041, 2.813, 14.218], [1.379, 2.126, 20.934], [4.635, 5.384, 17.098], [9.696, 9.918, 18.893], [9.45, 8.236, 12.812], [9.416, -0.348, 17.22], [1.813, 7.602, 14.475], [4.96, 4.01, 14.94], [8.234, 7.719, 11.632], [4.051, 5.691, 20.58], [1.197, 3.426, 18.669], [10.298, 8.967, 16.396], [3.111, 7.992, 11.879], [5.021, -0.052, 13.091], [10.998, 3.4, 16.387], [1.9, 10.229, 13.988], [2.372, 8.718, 13.411], [5.427, 3.28, 12.005], [2.68, 9.232, 16.592]]}, "run_times": ["melt and quench of 2 cells with the learned potential PET-MAD, 64 runs (170 atoms): 3,049 to 9,246 s each on 4 vCPUs (AMD EPYC).", "r²SCAN relaxation, 128 runs (170 atoms): 120 to 1,245 s each on 16 vCPUs (AMD EPYC, Intel Xeon).", "HSE06 single point, 4 runs (170 atoms): 857 to 1,393 s each on 16 vCPUs (AMD EPYC, Intel Xeon)."]}